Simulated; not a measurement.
{"formula": "LaNi2O4", "space_group": "C2/c", "property": "a calculation that gave no result", "of": {"calculation": "magnetocrystalline anisotropy", "settings": {"functional": "r2SCAN", "self-consistent": false}}, "method": {"name": "magnetocrystalline anisotropy, for the crystal as relaxed in r²SCAN+U (U = 2.4 eV on Ni)", "program": "dft"}, "notes": ["The remaining notes are on the crystal's structure and ground state.", "In our tests on oxides of divalent Mn or Ni, the gap in r²SCAN with a U was mostly too narrow, by up to 1.8 eV.", "r²SCAN+U can choose the wrong magnetic order, or give one to a crystal that really has none.", "With a U, an order of the d orbitals can distort a crystal far more than it really does."], "structure": {"cell": {"a": 7.595, "b": 9.852, "c": 5.862, "beta": 129.94}, "sites": [["La", "4e", 0, 0.3708, 0.25], ["Ni", "4a", 0, 0, 0], ["Ni", "4c", 0.25, 0.25, 0], ["O", "8f", 0.1054, 0.1795, 0.5988], ["O", "8f", 0.2143, 0.4338, 0.8058]], "relaxed_in": "r²SCAN+U (U = 2.4 eV on Ni)", "starting_structure": "a guess, made by putting other elements into another crystal's structure, and relaxing or resizing it with learned potentials"}, "ground_state": {"method": "r²SCAN+U", "program": "dft", "energy_above_hull_meV_per_atom": 148, "magnetic_order": "ferromagnetic"}, "notes_on_the_results": {"notes": ["The anisotropy is not settled, since r²SCAN loses the gap that the crystal has in its ground state; and since the spins' response to spin–orbit coupling could not be solved in second variation. The finest k-mesh has 252 points, with a smearing of 0.1 eV.", "The remaining notes are on the crystal's structure and ground state.", "The crystal's relaxation began in space group I4_1/a with 14 atoms in the primitive cell, and didn't keep that symmetry.", "The gap depends on the magnetic order: on the k-points of the final runs in r²SCAN+U, an order with opposed spins at +1.3 meV per Ni has a gap about 0.4 eV wider than the given order's."]}, "run_times": {"this_calculation": ["r²SCAN single point with force-theorem magnetic anisotropy, stopped by an error (14 atoms, 100 k-points, spin-polarised): 37 s on 16 vCPUs (AMD EPYC).", "r²SCAN single point, 2 runs (14 atoms, spin-polarised): 28 s (100 k-points) and 54 s (252 k-points) on 16 vCPUs (AMD EPYC).", "pymatgen, Ewald sums of magnetic dipoles: 1 s on 4 vCPUs (AMD EPYC).", "Together these used 32 vCPU-minutes."]}}